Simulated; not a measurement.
{"formula": "Sr5Sb2O2", "space_group": "Ima2", "property": "refractive index and optical absorption", "method": {"name": "r²SCAN+rVV10 by independent particles, moved to HSE06's gap, without excitons, local fields, phonons or spin–orbit coupling", "program": "dft", "known_error": "In our tests on 54 crystals with direct gaps over 1.2 eV, it missed the refractive index measured below the gap by 3% on average, while Abbe numbers were about a quarter too high, and absorption near the edge was often only half the measured."}, "notes": ["If p, d or f levels of Sb form a band edge, spin–orbit coupling mixes them, which can shrink the spread between polarisations.", "The onsets share the error of HSE06's gap. In our tests on 150 semiconductors to which it gave 1 to 4 eV, HSE06 missed the measured gap by 0.3 eV on average, and was up to about 1 eV too narrow in ionic ones.", "The remaining notes are on the crystal's structure and ground state.", "The gap in r²SCAN+rVV10 is typically 20 to 30% too narrow, by our tests.", "With spin–orbit coupling a gap in r²SCAN+rVV10 is usually too narrow, so it needn't be nearer the real one than the gap without."], "caution": "Some of these results are doubtful; see the notes after them.", "values": {"refractive_index_at_long_wavelengths": 2.51, "electronic_permittivity": 6.31, "refractive_index_at_589_nm": 3.14, "refractive_index_at_589_nm_by_polarisation": {"along a": 3.09, "along b": 3.2, "along c": 3.13}, "birefringence_at_long_wavelengths": 0.033, "birefringence_at_589_nm": 0.106, "abbe_number": null, "onset_of_direct_absorption_at_1_per_μm_eV": 2.04, "onset_above_band_gap_eV": 0.05, "onset_of_direct_absorption_at_10_per_μm_eV": 2.26, "direct_absorption_at_589_nm_per_μm": 4.8, "efficiency_of_an_ideal_solar_cell_0.5_μm_thick_by_direct_absorption_percent": 21.1}, "structure": {"cell": {"a": 21.014, "b": 7.111, "c": 7.031}, "sites": [["Sr", "4b", 0.25, 0.1308, 0], ["Sr", "8c", 0.0033, 0.2488, 0.1218], ["Sr", "8c", 0.142, 0.526, 0.8827], ["Sb", "8c", 0.1112, 0.5038, 0.3676], ["O", "4a", 0, 0, 0.3727], ["O", "4b", 0.25, 0.0749, 0.3373]], "relaxed_in": "r²SCAN+rVV10", "starting_structure": "a calculated one from the Alexandria database"}, "ground_state": {"method": "r²SCAN+rVV10", "program": "dft", "energy_above_hull_meV_per_atom": 69, "magnetic_order": "none"}, "notes_on_the_results": {"notes": ["Every transition is moved up by 0.28 eV, which makes the least direct gap 2.04 eV, as in HSE06. The band gap in HSE06 is 1.98 eV, and without phonons nothing is absorbed between the two.", "The transition across r²SCAN+rVV10's least direct gap, at Γ, is allowed: its Kane energy 2|p|²/m is 2.24 eV, as a mean over polarisations (0.00 along a, 0.50 along b and 6.2 along c). That is summed over the 2 transitions within about 0.03 eV of the lowest. Another strong transition lies only 0.04 eV higher, and isn't counted.", "Some polarisation reaches 1 per μm at 2.04 eV, and at 2.15 eV all of them do, a spread of 0.11 eV. By axis, it is first reached at 2.15 eV along a, 2.04 eV along b and 2.04 eV along c.", "Up to 9 eV, the mean ε₂, smoothed, has a peak of 9.2 at 4.4 eV.", "Light of 589 nm lies above the direct gap, so the index there is the real part of a complex one, which we haven't tested and which can change fast with the wavelength. The mean index rises by 0.1773 from 656 to 486 nm, for an Abbe number of 12.0, which doesn't count, since the crystal absorbs at or near those wavelengths.", "Sunlight (AM1.5G) offers 14.9 mA/cm² above the band gap of 1.98 eV, of which a film 500 nm thick on a mirror, with no reflection at its front, absorbs 13.6 by direct transitions. With only the radiative loss of a perfect absorber with that gap, a film's efficiency would be 21.1%.", "Spin–orbit coupling, which is left out, narrows the least direct gap by 0.18 eV, and may move the onsets by as much. The absorption at 589 nm could then be much stronger."]}, "run_times": {"this_property": ["HSE06 single point with band energies (18 atoms, 32 k-points, bands at 3 k-points): 53 s on 32 vCPUs (AMD EPYC).", "r²SCAN+rVV10 single point with independent-particle optics, 2 runs (18 atoms, 32 k-points): 1.8 min (1 k-point for the optics, 84 empty bands) and 21 min (143 empty bands) on 4 vCPUs (AMD EPYC).", "Together these used 2.0 vCPU-hours."]}}